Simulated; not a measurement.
{"formula": "Zr0.75Ru0.25O2", "space_group": "P2_1/c", "property": "random alloy", "of": {"alloy": "Zr1-xRuxO2", "x": 0.25}, "method": {"name": "r²SCAN on a special quasirandom cell of 48 atoms, at 0 K and without the entropy of mixing; the gap is HSE06's without spin–orbit coupling, from that cell's highest filled level to its lowest empty one", "program": "The DFT code, and icet 4.0 for the arrangement", "known_error": "In our one test on a magnet of a 4d or 5d metal HSE06's gap was about 2 eV wider than the measured one, and in 44 magnetic insulators of 3d metals it missed by 0.7 eV on average."}, "notes": ["The gap is that of one small arrangement, whose outermost levels may lie on a few atoms, so it can differ in a larger cell.", "Without a U, r²SCAN's gap in a compound with moments on an open d shell can be several times too narrow, or missing.", "HSE06 can hold up the moments of an open d shell, and open a false gap in a compound that is really a metal, or make a real gap far too wide.", "r²SCAN can choose the wrong magnetic order for an end member, or give one to a crystal that really has none.", "Spin–orbit coupling is left out, though it is strong on Ru, and can change or remove the moments, and with them the order and any gap.", "The cell holds only 4 Ru atoms, so it is a rough stand-in for a random alloy.", "The formation energy is relative to hcp Ru, ω-Zr (lower in r²SCAN than its usual form) and O₂ molecules."], "values": {"band_gap_eV": 2.12, "mixing_energy_meV_per_atom": 87.2, "interaction_parameter_eV_per_shared_site": 1.395, "formation_energy_eV_per_atom": -3.007, "net_spin_moment_μB_per_atom": 0.0, "mean_sizes_of_spin_moments_in_atomic_spheres_μB": {"Ru": 1.09}, "density_g_per_cm3": 6.0, "volume_Å3_per_atom": 11.6, "volume_above_vegards_law_percent": 1.8}, "structure": {"cell": {"a": 5.137, "b": 5.072, "c": 5.383, "beta": 96.79}, "sites": [[{"Zr": 0.75, "Ru": 0.25}, "4e", 0.2302, 0.0313, 0.3006], ["O", "4e", 0.0595, 0.7514, 0.5483], ["O", "4e", 0.4321, 0.1958, 0.6331]], "relaxed_in": "r²SCAN", "starting_structure": "one between the relaxed ZrO2 and RuO2, both begun in the structure of ZrO2, which is a measured one from the Crystallography Open Database"}, "ground_state": {"method": "r²SCAN", "program": "dft", "energy_above_hull_meV_per_atom": 98}, "notes_on_the_results": {"notes": ["RuO2 keeps this space group, but differs much from ZrO2 in its atoms' places or its cell's shape, and the mixing energy and Vegard's law are taken from that form.", "Among measured and predicted phases the hull is of ZrO2 (P2_1/c) and RuO2 (P4_2/mnm), and lies 11 meV per atom below those end members.", "The cell's spins were started in the antiferromagnetic order that was found for RuO2. No other start was tried, so a lower state may exist, and a real alloy's spins may be disordered. The mixing energy is taken from each end member's own lowest state, which for ZrO2 has no moments.", "The search for the arrangement kept half of the Ru atoms on the sites of each direction of spin, as a random alloy has them on average.", "The structure is the supercell's average, in ZrO2's symmetry, and the atoms lie up to 0.39 Å from its sites. A learned potential took the relaxation's first steps, and DFT finished it."]}, "run_times": {"this_property": ["r²SCAN single point, 4 runs (12 atoms): from 11 s (72 k-points, spin-polarised) to 20 s (280 k-points) on 4 vCPUs, summing to 59 s.", "r²SCAN single point (48 atoms, 180 k-points, spin-polarised): 12 min on 16 vCPUs (Intel Xeon).", "r²SCAN relaxation (12 atoms, 72 k-points, 5 steps): 11 s on 4 vCPUs (Intel Xeon).", "r²SCAN relaxation (48 atoms, 80 k-points, spin-polarised, 7 steps): 5.0 min on 16 vCPUs (Intel Xeon).", "r²SCAN single point with band energies, 3 runs: from 6 s (12 atoms, 72 k-points, bands at 148 k-points) to 8.4 min (48 atoms, 180 k-points, bands at 182 k-points, spin-polarised) on 16 vCPUs (Intel Xeon), summing to 16 min.", "r²SCAN single point with band energies, 2 runs (12 atoms, 72 k-points): 5 s (bands at 31 k-points) and 10 s (bands at 10 k-points) on 4 vCPUs (Intel Xeon).", "The learned potential PET-MAD, first guess at the structure, which DFT may not use (12 atoms): 11 s on 4 vCPUs (AMD EPYC).", "r²SCAN relaxation, 14 runs: from 5 s (12 atoms, 120 k-points, 2 steps) to 36 s (24 atoms, 168 k-points, spin-polarised, 8 steps) on 16 vCPUs (AMD EPYC), summing to 4.5 min.", "r²SCAN single point, 19 runs (12 atoms): from 8 s (160 k-points, light settings) to 29 s (160 k-points, spin-polarised, light settings) on 4 vCPUs (AMD EPYC), summing to 5.3 min.", "r²SCAN single point, 26 runs: from 7 s (24 atoms, 80 k-points, spin-polarised, light settings) to 35 s (12 atoms, 720 k-points, spin-polarised) on 16 vCPUs (AMD EPYC), summing to 5.6 min.", "r²SCAN single point with band energies, 3 runs (12 atoms, 720 k-points, spin-polarised): from 27 s (bands at 15 k-points) to 48 s (bands at 497 k-points) on 16 vCPUs (AMD EPYC), summing to 1.8 min.", "The learned potential PET-OMat, relaxations of the shaken end members, with the choice of their supercell (48 atoms): 39 s on 4 vCPUs (AMD EPYC).", "icet and the learned potential PET-OMat, search for a special quasirandom structure, and its relaxation to start DFT from, 2 runs (48 atoms): 57 to 65 s each on 4 vCPUs (AMD EPYC).", "HSE06 single point with band energies (48 atoms, 18 k-points, bands at 4 k-points, spin-polarised): 9.0 min on 32 vCPUs (Intel Xeon).", "Together these used 17 vCPU-hours.", "Its runs, timed or not, include those on its pure end members."]}}